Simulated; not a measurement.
{"formula": "Ce3Tl", "space_group": "Pm-3m", "property": "a calculation that gave no result", "of": {"calculation": "magnetocrystalline anisotropy", "settings": {"functional": "r2SCAN", "self-consistent": false}}, "method": {"name": "magnetocrystalline anisotropy, for the crystal as relaxed in r²SCAN", "program": "dft"}, "notes": ["The remaining notes are on the crystal's structure and ground state.", "r²SCAN leaves the 4f electron of trivalent Ce at the Fermi level, which can make an insulator a metal. A partly filled 4f shell has several states in r²SCAN, and a calculation can end in one that is up to 0.1 eV per atom above the lowest.", "r²SCAN can give a metal moments that are too large, or that the real one lacks, and can choose the wrong order."], "caution": "The crystal's structure or ground state is in some doubt; see the notes after the results.", "structure": {"cell": {"a": 4.906}, "sites": [["Ce", "3c", 0, 0.5, 0.5], ["Tl", "1a", 0, 0, 0]], "relaxed_in": "r²SCAN", "starting_structure": "a measured one from the Crystallography Open Database"}, "ground_state": {"method": "r²SCAN", "program": "dft", "energy_above_hull_meV_per_atom": 0, "magnetic_order": "ferromagnetic", "kind_of_order_is_decided_in_this_method": false}, "notes_on_the_results": {"notes": ["No orbital moments are given, since the spins' response to spin–orbit coupling could not be solved. By its cubic symmetry the crystal has no anisotropy of second order.", "The remaining notes are on the crystal's structure and ground state.", "Its volume ends 6% smaller than in the measured structure from which it began, which is beyond the usual error.", "The magnetic order is undecided, since the states that were compared may fill their orbitals differently."]}, "run_times": {"this_calculation": ["r²SCAN single point with force-theorem magnetic anisotropy, stopped by an error (4 atoms, 500 k-points, spin-polarised): 14 s on 16 vCPUs (AMD EPYC)."]}}